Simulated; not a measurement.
{"formula": "CoRh3Pt2", "space_group": "C2/m", "property": "magnetic moments under pressure", "method": {"name": "r²SCAN, from cells of slightly less and more volume with the shape and atoms relaxed, at 0 K", "program": "dft", "known_error": "In our tests of r²SCAN on three strongly magnetic metals, the net moment's fall with pressure was within 12% of the measured one in two of them, but three times too small in YFe₂, and in 29 crystals whose d ln m/d ln V was 1 or more, another meta-GGA found no magnetic order in half, and typically differed by a factor of two in the rest."}, "notes": ["The values leave out spin–orbit coupling.", "The remaining notes are on the crystal's structure and ground state.", "r²SCAN puts the magnetic metals Cr, Fe and Co too low in energy beside many of their compounds, so one that has been made can seem unstable, most of all where that element is among its competing phases.", "r²SCAN can give a metal moments that are too large, or that the real one lacks, and can choose the wrong order."], "caution": "The crystal's structure or ground state is in some doubt; see the notes after the results.", "structure": {"cell": {"a": 13.378, "b": 2.697, "c": 4.688, "beta": 96.85}, "sites": [["Co", "2a", 0, 0, 0], ["Rh", "2d", 0, 0.5, 0.5], ["Rh", "4i", 0.1627, 0, 0.3875], ["Pt", "4i", 0.3392, 0, 0.1125]], "relaxed_in": "r²SCAN", "starting_structure": "a calculated one from the Alexandria database"}, "values": {"log_moment_slope_with_log_volume": 1.77, "hydrostatic_bulk_modulus_GPa": 249}, "ground_state": {"method": "r²SCAN", "program": "dft", "energy_above_hull_meV_per_atom": 59, "magnetic_order": "antiferromagnetic", "kind_of_order_is_decided_in_this_method": false}, "notes_on_the_results": {"notes": ["With 2% less and more volume (steps of 0.02 in ln V), and the shape and atoms relaxed, in the same magnetic order, the pressure changes by +5.26 and −4.69 GPa, which is a bulk modulus of 249 GPa. Each 1% of volume changes a by 0.36%, b by 0.31% and c by 0.33%, and the angles too.", "The integral of the spin density's size, which is 0.73 μB per atom, changes by −3.31% when squeezed and by +3.78% when stretched, so d ln m/d ln V is 1.77.", "The remaining notes are on the crystal's structure and ground state.", "The magnetic order is undecided, since the lowest states are too close to rank with confidence."]}, "run_times": {"this_property": ["r²SCAN relaxation in a fixed cell, 7 runs (24 atoms, 270 k-points, spin-polarised): from 99 s (2 steps) to 4.8 min (3 steps) on 16 vCPUs (Intel Xeon), summing to 25 min."]}}